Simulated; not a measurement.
{"material": "amorphous SiO₂/largely crystalline HfO₂ with an oxide layer of 50% Lu and 50% Mo", "family": "dipole layers between amorphous silica and largely crystalline hafnia", "design": {"dopant": "Lu", "codopant": "Mo", "share": 50}, "added_cations_1e14_per_cm2": {"Lu": 3.63, "Mo": 3.63}, "method": "Learned potentials made this structure. NEP89 quenched the two films, and PET-MAD relaxed them, and then, with every mass set to 25 u, melted the middle of the stack at 5000 K, held it at 3200 K for 4.5 ps, cooled it to 1400 K in 9 ps and then to 100 K, and relaxed it. r²SCAN at 500 eV (PAW, Γ point, dipole correction) then relaxed it for up to 12 steps, towards 0.12 eV/Å. Atoms tagged 0 stayed where the potentials put them, and those tagged 2 moved as one body. The undoped stacks' and crystalline oxides' values were calculated beforehand in the DFT code, with the same PAW files. A threshold shift is the vacuum step of a blank, which is the same stack with a layer of HfO₂, less this stack's.", "check_against_measurements": "This method missed its check: for six elements, differences between mean shifts were 0.32 V off, where 0.25 was allowed and predicting no change gives 0.44. That supports a large change's direction, and not its size. The other quantities are unchecked. No measured shift was compared for Lu. No measured shift was compared for Mo.", "limits": "There is no silicon channel, gate metal or fixed charge, and the layer was put at the interface by hand. The potentials have no explicit long-range electrostatics. PET-MAD's energies favour large dipoles more than r²SCAN's do, so it probably exaggerates differences between layers. The slab's free faces can set its gap. The melt's height is fixed by an assumed volume for each oxide, which the added thickness mostly repeats.", "note": "This is one small glass. Its step scatters from glass to glass by 0.6 to 1.2 V, depending on the layer, so only the mean of many is a prediction. A state's shares are as the DFT code divides it among the atoms, and another division would give other shares.", "zero_of_the_shifts": "The blank only adds HfO₂ to HfO₂, which should shift nothing, yet its vacuum step lies 0.26 ± 0.05 V from that of the stack with no layer, for an unknown cause. So the zero of these shifts is unsure by about that much, and those from the blank were mostly more negative than the measured ones. This layer's mean shift is negative from the blank and positive from the stack with no layer, so the calculation doesn't show which way it moves a threshold.", "threshold_shift_of_all_cells_V": {"mean": -0.122, "standard_error": 0.081, "cells": 127, "mean_from_the_stack_with_no_layer": 0.147}, "r2SCAN": {"vacuum_step_hafnia_less_silica_eV": -1.509, "slab_gap_eV": 2.08, "highest_filled_state_shares": {"Si": 0.0, "O": 0.92, "Hf": 0.07, "Lu": 0.01, "Mo": 0.0}, "lowest_empty_state_shares": {"Si": 0.01, "O": 0.37, "Hf": 0.03, "Lu": 0.0, "Mo": 0.59}, "threshold_shift_V": -0.096, "largest_force_left_eV_per_angstrom": 0.322, "dopants": {"Lu": {"effective_coordination_number": 5.58, "oxygen_bond_angstrom": 2.224, "share_of_its_oxygens_on_Si": 0.27, "share_of_its_oxygens_on_Hf": 0.5}, "Mo": {"effective_coordination_number": 4.13, "oxygen_bond_angstrom": 1.799, "share_of_its_oxygens_on_Si": 0.22, "share_of_its_oxygens_on_Hf": 0.33}}, "Si_O_Si_bridges": 44, "oxygens_on_one_Si": 8, "O_O_bonds": 0}, "structure_from_the_learned_potentials": {"cell_angstrom": [10.5, 10.5, 30.0], "elements": "Si Si O O Si O O Si O Si Si Si O O O O Si Si O O O O Si O O O O O Si O Si O O O O O Si O Si O Si O O O O O O O O O Si O Si Si Si Si O Si O O O O O Si Si O O O O O O Si O Hf O Hf O O O O O O O O O Hf O Hf Hf O O O O O O Hf Hf O Hf Hf O O O O O O Hf Hf O Hf Hf Hf O O Hf O Hf O O Hf O Hf O O Hf Hf O Hf O O O O O O Hf O O O O Hf O Hf O O Lu O O Lu O Lu O Mo O O Lu O O O Mo Mo O O O Mo O O O O O O", "tags": "01100001000110100010110101011010010101101011100000010111000111101101010122212111112121121221121211112112222111212221222222221211222111221122111111111111111111111111111111", "positions_angstrom": [[4.136, 7.156, 6.355], [7.211, 9.947, 12.474], [7.62, 2.116, 10.838], [8.192, 3.64, 8.674], [0.783, 10.255, 6.007], [3.46, 0.611, 9.039], [5.888, 6.121, 8.574], [3.82, 6.366, 11.592], [10.328, 5.417, 7.952], [1.398, 2.364, 6.501], [1.23, 7.497, 5.926], [7.249, 5.376, 14.971], [7.74, 0.227, 13.741], [1.045, 3.868, 6.077], [2.62, 2.785, 10.1], [9.166, 0.664, 8.872], [3.33, 0.616, 7.432], [4.938, 7.411, 8.971], [4.712, 6.489, 12.991], [4.761, 0.127, 6.893], [6.177, 2.612, 13.042], [8.213, 5.262, 13.675], [5.347, 4.935, 7.552], [3.032, 0.705, 11.779], [4.253, 4.158, 8.461], [8.294, 9.502, 11.302], [7.31, 9.97, 7.108], [1.219, 6.419, 9.968], [9.144, 8.178, 10.932], [4.71, 5.647, 6.236], [8.534, 3.272, 10.203], [0.608, 2.029, 7.882], [0.932, 1.259, 5.372], [1.06, 0.635, 10.076], [3.703, 7.352, 7.914], [3.894, 4.882, 11.029], [5.804, 9.42, 7.177], [5.15, 2.657, 10.561], [8.806, 5.608, 12.217], [8.168, 1.87, 6.727], [10.486, 1.511, 9.277], [9.794, 10.191, 6.604], [6.493, 8.573, 13.107], [6.031, 0.324, 11.733], [2.389, 6.815, 12.187], [0.265, 6.257, 5.483], [1.03, 7.616, 7.556], [5.348, 8.243, 6.108], [2.071, 10.156, 7.026], [5.714, 8.797, 8.68], [7.937, 3.423, 7.1], [10.059, 2.75, 10.224], [8.584, 0.428, 7.351], [2.592, 1.144, 10.32], [3.986, 3.631, 9.991], [0.922, 6.786, 11.533], [6.418, 3.913, 6.923], [10.377, 4.962, 6.39], [2.784, 7.264, 5.498], [4.437, 7.384, 10.508], [0.138, 8.211, 11.628], [8.312, 4.542, 11.142], [0.37, 3.45, 16.737], [0.256, 6.779, 8.721], [6.196, 1.931, 11.557], [8.263, 7.023, 11.668], [2.973, 2.084, 6.802], [9.502, 7.67, 9.387], [0.846, 8.879, 5.156], [10.43, 5.692, 12.188], [8.918, 4.305, 6.145], [5.399, 2.926, 14.422], [3.67, 0.319, 24.78], [10.29, 7.317, 23.316], [6.156, 2.068, 23.016], [8.955, 5.478, 20.549], [6.154, 5.567, 23.023], [0.801, 4.122, 13.986], [0.254, 7.656, 16.841], [2.446, 8.556, 18.603], [4.706, 3.696, 21.163], [2.35, 3.92, 20.23], [0.905, 9.065, 23.024], [10.013, 3.879, 21.3], [0.903, 5.568, 23.03], [1.654, 3.971, 18.355], [4.553, 5.919, 19.146], [2.377, 2.068, 24.408], [6.248, 10.365, 19.243], [8.919, 3.816, 24.785], [8.88, 2.073, 22.821], [10.204, 0.373, 21.15], [7.059, 5.618, 20.755], [3.632, 2.074, 22.824], [10.435, 5.056, 18.852], [10.29, 3.817, 23.313], [3.749, 1.997, 20.561], [1.064, 1.365, 14.493], [3.883, 7.275, 17.76], [9.111, 2.187, 20.615], [6.155, 9.066, 23.021], [6.981, 9.861, 17.422], [5.993, 7.166, 17.642], [3.631, 9.065, 22.828], [3.668, 3.817, 24.783], [8.877, 5.566, 22.828], [2.376, 5.566, 24.413], [3.386, 8.82, 20.616], [4.963, 0.404, 21.026], [9.017, 9.19, 20.695], [2.376, 9.066, 24.411], [1.007, 0.424, 19.196], [8.919, 0.32, 24.775], [8.917, 7.317, 24.786], [7.625, 9.066, 24.409], [9.919, 7.32, 21.08], [10.293, 0.318, 23.308], [6.478, 3.816, 24.834], [3.627, 5.566, 22.826], [7.627, 2.068, 24.405], [3.667, 7.316, 24.781], [5.043, 0.318, 23.31], [6.48, 0.319, 24.834], [1.227, 3.816, 24.84], [3.528, 5.463, 20.784], [7.625, 5.566, 24.411], [4.819, 7.319, 21.245], [8.962, 3.816, 17.652], [1.23, 0.318, 24.834], [1.227, 7.319, 24.844], [6.477, 7.318, 24.837], [0.059, 2.177, 19.191], [2.424, 0.185, 20.602], [7.112, 8.787, 20.294], [5.039, 3.817, 23.309], [8.879, 9.063, 22.826], [8.396, 6.903, 18.881], [2.31, 5.873, 17.958], [0.905, 2.069, 23.021], [5.04, 7.315, 23.31], [8.213, 3.665, 19.497], [6.301, 7.014, 19.669], [8.093, 5.153, 16.353], [3.351, 3.51, 16.916], [2.914, 0.595, 13.805], [2.632, 1.902, 18.635], [4.194, 9.242, 13.898], [0.745, 7.206, 19.002], [3.419, 0.598, 16.299], [7.852, 7.77, 16.983], [0.881, 0.104, 17.137], [5.145, 7.814, 14.15], [1.427, 9.236, 14.715], [5.097, 1.584, 18.63], [7.713, 0.758, 15.793], [4.244, 7.455, 15.707], [5.776, 2.038, 15.855], [6.78, 6.965, 15.084], [0.217, 2.86, 14.932], [0.368, 9.26, 16.086], [4.8, 8.811, 19.137], [8.394, 2.075, 17.235], [5.932, 4.421, 14.845], [4.151, 1.95, 17.042], [9.013, 2.581, 14.694], [9.11, 9.465, 15.759], [10.288, 9.25, 19.15], [7.87, 0.647, 20.11], [2.256, 7.103, 20.707], [3.874, 2.47, 14.29]]}, "structure_after_r2SCAN": {"cell_angstrom": [10.5, 10.5, 30.0], "elements": "Si Si O O Si O O Si O Si Si Si O O O O Si Si O O O O Si O O O O O Si O Si O O O O O Si O Si O Si O O O O O O O O O Si O Si Si Si Si O Si O O O O O Si Si O O O O O O Si O Hf O Hf O O O O O O O O O Hf O Hf Hf O O O O O O Hf Hf O Hf Hf O O O O O O Hf Hf O Hf Hf Hf O O Hf O Hf O O Hf O Hf O O Hf Hf O Hf O O O O O O Hf O O O O Hf O Hf O O Lu O O Lu O Lu O Mo O O Lu O O O Mo Mo O O O Mo O O O O O O", "tags": "01100001000110100010110101011010010101101011100000010111000111101101010122212111112121121221121211112112222111212221222222221211222111221122111111111111111111111111111111", "positions_angstrom": [[4.136, 7.156, 6.355], [7.371, 10.013, 12.343], [7.737, 2.238, 10.885], [8.192, 3.64, 8.674], [0.783, 10.255, 6.007], [3.46, 0.611, 9.039], [5.888, 6.121, 8.574], [3.92, 6.341, 11.582], [10.328, 5.417, 7.952], [1.398, 2.364, 6.501], [1.23, 7.497, 5.926], [7.477, 5.392, 14.857], [7.903, 0.298, 13.603], [1.045, 3.868, 6.077], [2.657, 2.774, 10.125], [9.166, 0.664, 8.872], [3.33, 0.616, 7.432], [4.938, 7.411, 8.971], [4.919, 6.45, 12.891], [4.761, 0.127, 6.893], [6.196, 2.691, 12.94], [8.323, 5.146, 13.52], [5.347, 4.935, 7.552], [3.114, 0.722, 11.782], [4.253, 4.158, 8.461], [8.466, 9.592, 11.19], [7.31, 9.97, 7.108], [1.221, 6.386, 9.965], [9.29, 8.242, 10.9], [4.71, 5.647, 6.236], [8.656, 3.334, 10.171], [0.608, 2.029, 7.882], [0.932, 1.259, 5.372], [1.087, 0.611, 10.082], [3.703, 7.352, 7.914], [3.955, 4.859, 11.021], [5.804, 9.42, 7.177], [5.228, 2.654, 10.467], [8.985, 5.66, 12.159], [8.168, 1.87, 6.727], [10.511, 1.48, 9.272], [9.794, 10.191, 6.604], [6.727, 8.601, 12.908], [6.16, 0.371, 11.635], [2.51, 6.824, 12.18], [0.265, 6.257, 5.483], [1.03, 7.616, 7.556], [5.348, 8.243, 6.108], [2.071, 10.156, 7.026], [5.714, 8.797, 8.68], [7.937, 3.423, 7.1], [10.15, 2.752, 10.193], [8.584, 0.428, 7.351], [2.616, 1.138, 10.331], [4.019, 3.616, 9.979], [1.045, 6.815, 11.531], [6.418, 3.913, 6.923], [10.377, 4.962, 6.39], [2.784, 7.264, 5.498], [4.463, 7.394, 10.5], [0.294, 8.261, 11.566], [8.568, 4.704, 10.963], [0.87, 3.669, 16.353], [0.256, 6.779, 8.721], [6.281, 1.98, 11.48], [8.45, 7.104, 11.698], [2.973, 2.084, 6.802], [9.548, 7.709, 9.358], [0.846, 8.879, 5.156], [10.594, 5.771, 12.321], [8.918, 4.305, 6.145], [5.727, 2.913, 14.446], [4.33, 0.251, 24.477], [10.95, 7.249, 23.013], [6.816, 2.0, 22.713], [9.554, 5.415, 20.296], [6.813, 5.499, 22.72], [1.441, 3.724, 13.465], [0.721, 7.633, 16.563], [2.98, 8.555, 18.406], [5.341, 3.634, 20.866], [2.995, 3.791, 19.924], [1.564, 8.997, 22.721], [10.649, 3.809, 20.996], [1.562, 5.5, 22.726], [2.183, 3.882, 18.086], [5.175, 5.849, 18.867], [3.037, 2.0, 24.105], [6.818, 10.332, 19.014], [9.578, 3.748, 24.482], [9.539, 2.005, 22.518], [10.851, 0.309, 20.839], [7.662, 5.555, 20.464], [4.292, 2.006, 22.521], [10.98, 5.014, 18.591], [10.949, 3.749, 23.01], [4.38, 1.948, 20.264], [1.293, 1.17, 14.577], [4.415, 7.248, 17.564], [9.762, 2.134, 20.287], [6.814, 8.998, 22.718], [7.557, 9.865, 17.183], [6.523, 7.204, 17.369], [4.29, 8.997, 22.524], [4.328, 3.749, 24.48], [9.536, 5.498, 22.525], [3.036, 5.498, 24.11], [3.988, 8.752, 20.383], [5.617, 0.365, 20.758], [9.594, 9.159, 20.408], [3.035, 8.998, 24.108], [1.633, 0.298, 18.963], [9.578, 0.252, 24.472], [9.577, 7.249, 24.483], [8.284, 8.998, 24.106], [10.53, 7.26, 20.768], [10.952, 0.25, 23.005], [7.137, 3.748, 24.531], [4.287, 5.498, 22.523], [8.286, 2.0, 24.102], [4.327, 7.248, 24.478], [5.702, 0.25, 23.007], [7.139, 0.251, 24.531], [1.887, 3.748, 24.537], [4.126, 5.379, 20.474], [8.284, 5.498, 24.108], [5.452, 7.253, 20.954], [9.49, 3.942, 17.37], [1.889, 0.25, 24.531], [1.887, 7.251, 24.541], [7.136, 7.25, 24.534], [0.727, 2.105, 18.885], [3.064, 0.129, 20.37], [7.702, 8.733, 20.0], [5.699, 3.749, 23.006], [9.538, 8.995, 22.523], [8.957, 6.832, 18.565], [2.86, 5.823, 17.809], [1.564, 2.001, 22.718], [5.699, 7.247, 23.007], [8.817, 3.601, 19.216], [6.903, 6.95, 19.378], [8.442, 5.228, 16.155], [3.851, 3.485, 16.811], [3.184, 0.486, 13.815], [3.2, 1.734, 18.352], [4.514, 9.238, 13.796], [1.29, 7.158, 18.742], [3.926, 0.396, 16.164], [8.383, 7.778, 16.7], [1.447, -0.057, 16.909], [5.452, 7.794, 13.989], [1.902, 9.136, 14.396], [5.671, 1.554, 18.364], [8.234, 0.778, 15.618], [4.581, 7.381, 15.547], [6.328, 2.009, 15.735], [7.106, 7.004, 14.852], [0.628, 2.83, 14.644], [0.848, 9.221, 15.782], [5.366, 8.792, 18.885], [9.138, 2.162, 16.868], [6.158, 4.442, 14.853], [4.571, 1.845, 16.826], [9.446, 2.678, 14.257], [9.594, 9.454, 15.439], [10.831, 9.179, 18.867], [8.5, 0.583, 19.825], [2.877, 7.031, 20.455], [4.217, 2.35, 14.601]]}, "run_times": ["melt and quench of 2 cells with the learned potential PET-MAD, 64 runs (170 atoms): 2,502 to 6,261 s each on 4 vCPUs (AMD EPYC, Intel Xeon).", "r²SCAN relaxation, 128 runs (170 atoms): 121 to 1,230 s each on 16 vCPUs (AMD EPYC, Intel Xeon).", "HSE06 single point, 4 runs (170 atoms): 420 to 879 s each on 16 vCPUs (AMD EPYC)."]}